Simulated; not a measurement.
{"formula": "EuFe2As2", "space_group": "I4/mmm", "property": "magnetic ordering temperature, exchange couplings and magnons", "method": {"name": "r²SCAN+U (U = 5.4 eV on Eu) linear response, with a classical Monte Carlo", "program": "The DFT code and UppASD 6.0.2", "known_error": "For each of ten metals of 3d elements in our tests, it gave too high an ordering temperature, by a factor of up to two, and for SrFeO₃ by four."}, "notes": ["The spins are turned slightly, with all the electrons free to relax, and the energy is mapped on E = −Σ J e·e over pairs of unit vectors, so a positive J favours parallel spins.", "The response is on a k-mesh of 490 points, with 112 empty bands and a smearing of 0.1 eV.", "The model leaves out anisotropy, which can hold a collinear order against a small gain.", "The Curie–Weiss temperature is much rougher than an ordering temperature, and can have the wrong sign where couplings compete.", "A coupling's neighbours are the number of such pairs that an atom of its first site has, on average.", "The remaining notes are on the crystal's structure and ground state.", "r²SCAN can make the volume of a compound of divalent Eu 5% too small.", "r²SCAN puts europium's filled 4f states too high, which often closes a gap.", "In square sheets of Fe in tetrahedra, r²SCAN gives moments that are too large, and often a gap. Real crystals with such sheets are mostly metals, with smaller moments or, as in FeSe and LiFeAs, no magnetic order.", "r²SCAN can give a metal moments that are too large, or that the real one lacks, and can choose the wrong order."], "caution": "Some of these results are doubtful; see the notes after them.", "structure": {"cell": {"a": 3.932, "c": 12.344}, "sites": [["Eu", "2a", 0, 0, 0], ["Fe", "4d", 0, 0.5, 0.25], ["As", "4e", 0, 0, 0.3648]], "relaxed_in": "r²SCAN", "starting_structure": "a measured one from the Crystallography Open Database"}, "values": {"neel_temperature_K": null, "mean_field_temperature_K": null, "curie_weiss_temperature_K": -169, "model_keeps_the_order": false, "magnon_bandwidth_meV": null, "mean_spins_with_what_they_induce_μB": {"Eu": 7.06, "Fe": 2.93}, "chief_couplings": [{"pair": "Fe–Fe", "distance_Å": 2.78, "neighbours": 2, "spins": "opposed", "J_meV": -93.4}, {"pair": "Fe–Fe", "distance_Å": 2.78, "neighbours": 2, "spins": "parallel", "J_meV": 48.4}, {"pair": "Fe–Fe", "distance_Å": 3.93, "neighbours": 4, "spins": "opposed", "J_meV": -27.5}, {"pair": "Fe–Fe", "distance_Å": 5.56, "neighbours": 2, "spins": "parallel", "J_meV": -4.8}, {"pair": "Fe–Fe", "distance_Å": 5.56, "neighbours": 2, "spins": "parallel", "J_meV": -1.9}, {"pair": "Fe–Fe", "distance_Å": 6.17, "neighbours": 2, "spins": "opposed", "J_meV": -5.3}, {"pair": "Fe–Fe", "distance_Å": 6.22, "neighbours": 4, "spins": "opposed", "J_meV": -2.7}, {"pair": "Fe–Fe", "distance_Å": 6.22, "neighbours": 4, "spins": "parallel", "J_meV": 1.8}, {"pair": "Eu–Fe", "distance_Å": 3.66, "neighbours": 8, "spins": "half opposed", "J_meV": -2.7}, {"pair": "Eu–Fe", "distance_Å": 5.37, "neighbours": 8, "spins": "half opposed", "J_meV": 2.7}, {"pair": "Eu–Fe", "distance_Å": 5.37, "neighbours": 8, "spins": "half opposed", "J_meV": 1.5}, {"pair": "Eu–Eu", "distance_Å": 3.93, "neighbours": 4, "spins": "opposed", "J_meV": 1.7}]}, "measured": ["The measured magnetic order of its Fe atoms is antiferromagnetic, with the Eu moments in an A-type pattern, at 10 K, by polarised neutron diffraction, on a single crystal (Herrero-Martín et al., arXiv:0906.1508, 2009).", "The measured Néel temperature of its Fe atoms is 189 K, from the electrical resistivity, on a single crystal (Wu et al., arXiv:0903.0575, 2009).", "A real order can be non-collinear, or repeat over a longer distance than any of the few arrangements that are calculated."], "ground_state": {"method": "r²SCAN", "program": "dft", "energy_above_hull_meV_per_atom": 0, "magnetic_order": "antiferromagnetic"}, "notes_on_the_results": {"notes": ["In this calculation it is a metal.", "All of one atom's couplings add up to: Eu −5.59, Fe +412 meV. In such a sum each counts as positive where it favours this order. The model fades them out between 7 and 14 Å, and each sum is of the faded ones, though the chief couplings are given whole. Pairs that the crystal's symmetry relates have different couplings in this order, which no Heisenberg model on a rigid lattice would give. One cause may be that the order strains the cell, so that the pairs' lengths differ from those listed by up to 0.11 Å. The couplings are therefore averaged, and then add up to: Eu −4.46, Fe +108 meV. In the model, parallel spins lie 103 meV per spin above this order, with the structure held.", "Cooled in UppASD, the model ends in a spiral or canted state, 2.4 meV per spin below this order. That gain is 6.5% of the cooled state's energy. In that state the Eu–Fe pairs at 5.37 Å that are opposed in this order have a mean cosine of 0.00, and the Eu–Fe pairs at 5.37 Å that are parallel in this order have a mean cosine of 0.00. That is for the averaged couplings. With those that were calculated, a small turn lowers this order's energy.", "In a classical Monte Carlo (UppASD) the cooled state orders at 237 K, against 417 K in mean field. Since that state isn't the collinear order that was calculated, neither of its temperatures is given as a value. Couplings from small turns may not hold so far from the calculated order, so they suggest only that turning some spins would lower it.", "The remaining notes are on the crystal's structure and ground state.", "In its magnetic order, a distortion strains the crystal by up to 2.0%, which is averaged out in the structure that is given."]}, "run_times": {"this_property": ["r²SCAN+U single point (10 atoms, 72 k-points, spin-polarised, light settings): 13 s on 4 vCPUs (AMD EPYC).", "r²SCAN+U single point with exchange couplings (10 atoms, 490 k-points, spin-polarised): 77 min on 16 vCPUs (AMD EPYC).", "UppASD, classical Heisenberg Monte Carlo temperature scan with the model's ground state (6 spins and 1,134 couplings per cell, supercells of some thousands of spins): 47 s on 16 vCPUs (AMD EPYC).", "Together these used 21 vCPU-hours."]}}